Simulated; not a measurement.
{"formula": "Ra2Cu(OH)6", "space_group": "P2_1/c", "property": "relaxed structure and formation energy", "method": {"name": "r²SCAN", "program": "dft", "known_error": "On oxides and halides in our tests, it missed measured formation enthalpies by 0.07 eV per atom and volumes by 1% on average."}, "notes": ["A learned potential took the relaxation's first steps, and DFT finished it. No distortion of lower symmetry was looked for, except any that an order of spins or orbitals brings, so the crystal may be unstable against one.", "The values with spin–orbit coupling rest on a further run, with no atom moved and the spins started along c. All the others leave it out.", "The hull is built from a list of measured and predicted phases of these elements, in the same method. Most of those were relaxed by a learned potential and then loosely by DFT, which in a few left the potential's cell as it was.", "In our tests the cohesive energies of 22 transition metals missed by 0.4 eV per atom on average, and a compound carries its elements' errors in proportion.", "The formation energy leaves out zero-point energy, which matters with so much hydrogen.", "A label such as O1 counts that element's sites, in the structure's order.", "The formation energy is relative to bcc Ra, fcc Cu, O₂ molecules and H₂ molecules.", "Our list of phases has no other structure of this formula, so none was compared.", "Nearly all the compounds of Ra from which the hull is built are copies of like elements' compounds, so a missing competing phase is likelier than usual.", "Radium has no stable isotope, so this crystal is radioactive.", "r²SCAN can choose the wrong magnetic order, or give one to a crystal that really has none."], "caution": "Some of these results are doubtful; see the notes after them.", "structure": {"cell": {"a": 6.155, "b": 6.661, "c": 10.231, "beta": 123.9}, "sites": [["Ra", "4e", 0.284, 0.0663, 0.7485], ["Cu", "2a", 0, 0, 0], ["O", "4e", 0.1412, 0.0256, 0.2238], ["O", "4e", 0.1876, 0.7456, 0.0368], ["O", "4e", 0.4588, 0.2568, 0.0599], ["H", "4e", 0.2671, 0.5803, 0.7872], ["H", "4e", 0.2741, 0.7423, 0.9805], ["H", "4e", 0.3623, 0.1406, 0.4812]], "relaxed_in": "r²SCAN", "before_relaxation": {"source": "a guess, made by putting other elements into another crystal's structure, with its cell estimated from like compounds, by learned potentials and a fit to DFT's volumes", "space_group": "P2_1/c", "cell": {"a": 6.083, "b": 6.636, "c": 10.191, "beta": 123.88}, "sites": [["Ra", "4e", 0.2884, 0.0711, 0.7496], ["Cu", "2a", 0, 0, 0], ["O", "4e", 0.1576, 0.0264, 0.2355], ["O", "4e", 0.1951, 0.7275, 0.0352], ["O", "4e", 0.4296, 0.243, 0.055], ["H", "4e", 0.2767, 0.5844, 0.7986], ["H", "4e", 0.2825, 0.7268, 0.9785], ["H", "4e", 0.333, 0.1515, 0.4766]]}}, "values": {"formation_energy_eV_per_atom": -1.579, "energy_above_hull_meV_per_atom": 0, "cohesive_energy_eV_per_atom": 4.1, "band_gap_eV": 1.82, "gap_is_direct": false, "least_direct_gap_eV": 2.62, "density_g_per_cm3": 5.89, "volume_Å3_per_atom": 11.61, "magnetic_order": "ferromagnetic", "kind_of_order_is_decided_in_this_method": false, "net_moment_μB_per_formula_unit": 1.0, "formation_energy_with_spin_orbit_eV_per_atom": -1.578, "band_gap_with_spin_orbit_eV": 1.81, "dimensions_of_bonding": 3, "is_polar": false, "nearest_neighbours_Å": {"O–H": 0.97, "Cu–O": 1.95, "Ra–O": 2.74}, "neighbours": {"Ra": "8 O at 2.74 to 3.02 Å [1 more O at 3.44 Å]", "Cu": "4 O (2 at 1.95 and 2 at 1.97 Å) [CuO₄ square]", "O1": "1 H at 0.98 Å, 1 Cu at 1.95 Å and 2 Ra at 2.82 and 2.85 Å", "O2": "1 H at 0.98 Å, 1 Cu at 1.97 Å and 3 Ra (1 at 2.82, 1 at 2.99 and 1 at 3.00 Å)", "O3": "1 H at 0.97 Å and 3 Ra (1 at 2.74, 1 at 2.93 and 1 at 3.02 Å)", "H1 and H2": "1 O at 0.98 Å, facing 1 O at 1.88 to 1.91 Å (O–H···O 161 to 168°)", "H3": "1 O at 0.97 Å, facing 1 O at 2.32 Å (O–H···O 151°)"}, "shortest_distances_of_other_pairs_Å": {"Ra–Cu": 3.59}, "lowest_mixture_of_other_formulas": [{"formula": "Ra(OH)2·H2O", "space_group": "Pmc2_1", "share_of_atoms": 0.533, "formation_energy_eV_per_atom": -1.576, "structure_is_by_analogy": true}, {"formula": "Ra(OH)2", "space_group": "P2_1/c", "share_of_atoms": 0.333, "formation_energy_eV_per_atom": -1.869, "structure_is_by_analogy": true}, {"formula": "CuO", "space_group": "C2/c", "share_of_atoms": 0.133, "formation_energy_eV_per_atom": -0.771, "structure_is_from": "the Materials Project"}], "energy_above_that_mixture_meV_per_atom": -13}, "notes_on_the_results": {"notes": ["The lowest orders that were compared lie within 1 meV per magnetic atom of each other, so in this method the crystal would order only below about 10 K, if at all, unless other pairs of spins couple more strongly.", "Through its 8 O, Ra shares edges with 4 Ra and 1 Cu, and corners with 6 Ra and 3 Cu. Through its 4 O, Cu shares edges with 2 Ra, and corners with 6 Ra.", "The relaxed crystal is itself among the listed phases, one built by analogy with a form of Ba₂CuO₆H₆.", "The magnetic order is undecided, since the lowest states are too close to rank with confidence.", "The gap depends on the order: in r²SCAN and on the same k-points, another state, with opposed spins and no net moment, has a gap that is 0.09 eV wider.", "The band gap runs from the top of the valence bands at Γ in the majority spin to the bottom of the conduction bands at a point near k = (0.03, 0.29, 0.01) in the other. At their nearest, the two edges' k-points lie 0.28 Å⁻¹ apart. The least direct gap within one spin lies at Γ. Here k is in the reciprocal axes of the conventional cell.", "Without a U, the gap in r²SCAN of a compound with moments on an open d shell can be several times too narrow."]}, "run_times": {"relaxation_and_ground_state": ["The learned potential PET-MAD, first guess at the structure, which DFT may not use (30 atoms): 17 s on 4 vCPUs (Intel Xeon).", "r²SCAN single point, 14 runs (spin-polarised): from 14 s (30 atoms, 24 k-points, light settings) to 89 s (30 atoms, 120 k-points) on 16 vCPUs (Intel Xeon), summing to 8.8 min.", "r²SCAN single point (30 atoms, 24 k-points, light settings): 28 s on 4 vCPUs (Intel Xeon).", "r²SCAN relaxation (30 atoms, 36 k-points, spin-polarised, 11 steps): 3.0 min on 16 vCPUs (Intel Xeon).", "r²SCAN single point with band energies, 3 runs (30 atoms, spin-polarised): from 36 s (24 k-points, bands at 14 k-points) to 76 s (120 k-points, bands at 74 k-points) on 16 vCPUs (Intel Xeon), summing to 3.0 min.", "r²SCAN+SOC single point with band energies (30 atoms, 24 k-points, bands at 14 k-points): 3.6 min on 16 vCPUs (Intel Xeon).", "Together these used 5.0 vCPU-hours."]}}